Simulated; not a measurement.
{"formula": "RbK3Zn2Pb2", "space_group": "Pm", "property": "refractive index and optical absorption", "method": {"name": "r²SCAN by independent particles, moved to HSE06's gap, without excitons, local fields, phonons or spin–orbit coupling", "program": "dft", "known_error": "In our tests on 54 crystals with direct gaps over 1.2 eV, it missed the refractive index measured below the gap by 3% on average, while Abbe numbers were about a quarter too high, and absorption near the edge was often only half the measured."}, "notes": ["If p, d or f levels of Pb form a band edge, spin–orbit coupling mixes them, which can brighten a weak or forbidden transition, though not one that parity forbids, and can shrink the spread between polarisations.", "The remaining notes are on the crystal's structure and ground state.", "Without spin–orbit coupling, the gap in r²SCAN of a compound of Pb, Bi or Po can be far wider than the real one, as it is in PbTe and Bi₂Te₃."], "caution": "Some of these results are doubtful; see the notes after them.", "structure": {"cell": {"a": 6.801, "b": 6.506, "c": 7.073, "beta": 106.68}, "sites": [["Rb", "1a", 0, 0, 0], ["K", "1a", 0.343, 0, 0.6644], ["K", "1b", 0.0543, 0.5, 0.3488], ["K", "1b", 0.7081, 0.5, 0.6805], ["Zn", "2c", 0.531, 0.2501, 0.1727], ["Pb", "1a", 0.7719, 0, 0.4364], ["Pb", "1b", 0.2815, 0.5, 0.9158]], "relaxed_in": "r²SCAN", "starting_structure": "a calculated one from the Open Quantum Materials Database"}, "values": {"refractive_index_at_long_wavelengths": 3.41, "electronic_permittivity": 11.6, "refractive_index_at_589_nm": 4.31, "refractive_index_at_589_nm_by_polarisation": {"at 26° from a": 2.85, "along b": 4.54, "at 43° from c": 5.21}, "birefringence_at_long_wavelengths": 0.783, "birefringence_at_589_nm": 2.355, "abbe_number": null, "onset_of_direct_absorption_at_1_per_μm_eV": 0.82, "onset_above_band_gap_eV": 0.35, "onset_of_direct_absorption_at_10_per_μm_eV": 1.56, "direct_absorption_at_589_nm_per_μm": 59, "efficiency_of_an_ideal_solar_cell_0.5_μm_thick_by_direct_absorption_percent": 10.1}, "ground_state": {"method": "r²SCAN", "program": "dft", "energy_above_hull_meV_per_atom": 7, "magnetic_order": "none"}, "notes_on_the_results": {"notes": ["Every transition is moved up by 0.10 eV, which makes the least direct gap 0.79 eV, as in HSE06. The band gap in HSE06 is 0.47 eV, and without phonons nothing is absorbed between the two.", "The transition across r²SCAN's least direct gap, at Γ, is weak: its Kane energy 2|p|²/m is 0.21 eV, as a mean over polarisations. The first transition at that point whose mean Kane energy is 1 eV or more lies 0.46 eV higher.", "Some polarisation reaches 1 per μm at 0.79 eV, and at 1.11 eV all of them do, a spread of 0.32 eV. The first polarisation lies at 24° from c and the last along b, 90° apart.", "Up to 8 eV, the mean ε₂, smoothed by 0.1 eV, has peaks of 26 at 2.2 eV and 5.0 at 5.1 eV.", "Light of 589 nm lies above the direct gap, so the index there is the real part of a complex one, which we haven't tested and which can change fast with the wavelength. The mean index doesn't rise from 656 nm to 486, where it is 4.92 and 2.02, so it has no Abbe number.", "Sunlight (AM1.5G) offers 66.8 mA/cm² above the band gap of 0.47 eV, of which a film 500 nm thick on a mirror, with no reflection at its front, absorbs 52.7 by direct transitions. With only the radiative loss of a perfect absorber with that gap, a film's efficiency would be 10.1%.", "Spin–orbit coupling, which is left out, widens the least direct gap by 0.09 eV, and may move the onsets by as much.", "The onsets share the error of HSE06's gap. In our tests on 27 semiconductors to which it gave under 1 eV, HSE06 missed the measured gap by 0.2 eV on average."]}, "run_times": {"this_property": ["HSE06 single point with band energies (8 atoms, 48 k-points, bands at 7 k-points): 37 s on 16 vCPUs (Intel Xeon).", "r²SCAN single point with independent-particle optics (8 atoms, 120 k-points, 60-point k-mesh for the optics, 95 bands, k·p interpolation between the k-points): 2.4 min on 4 vCPUs (Intel Xeon).", "r²SCAN single point with independent-particle optics (8 atoms, 120 k-points, 1 k-point for the optics, 15 empty bands): 59 s on 4 vCPUs (Intel Xeon).", "Together these used 23 vCPU-minutes."]}}